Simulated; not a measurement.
{"formula": "Am2(CN2)Cl2", "space_group": "C2/m", "property": "band gap", "method": {"name": "HSE06, without phonons or spin–orbit coupling", "program": "our DFT code", "known_error": "We have no test on such magnets, and in our tests on four magnetic dioxides of actinides HSE06 missed the measured gap by 0.3 eV on average."}, "notes": ["The least direct gap is taken within one spin.", "With americium this gap may depend on the code: in our one test, of its diiodide, VASP's was 0.4 eV narrower than our DFT code's.", "HSE06 with spin–orbit coupling isn't set up here for magnets.", "Spin–orbit coupling, which is left out, splits a partly filled f shell, and may change this gap markedly.", "Coordinates of k are in the reciprocal axes of the conventional cell.", "The remaining notes are on the crystal's structure and ground state.", "Nearly all the compounds of Am from which the hull is built are copies of like elements' compounds, so a missing competing phase is likelier than usual.", "A partly filled 5f shell has several states in r²SCAN, and a calculation can end in one that is up to 0.1 eV per atom above the lowest, with another gap and another ranking of the magnetic orders. In our tests against measurement, r²SCAN bound trivalent americium too weakly, by about 0.8 eV for each Am atom, and tetravalent by 0.4. So it can make americium divalent where it really isn't.", "The ground state's moments on americium are the spins alone, without the orbital moments that spin–orbit coupling brings. In trivalent americium, the usual kind, the orbital moment cancels the spin, so americium may really have no moment.", "r²SCAN puts the filled 5f levels of americium too high and the empty ones too low, so the real gap may be much wider than r²SCAN's, as it was by 1.5 to 2 eV in our tests of three dioxides.", "The ground state's two gaps alone don't show whether spin–orbit coupling has inverted the bands.", "r²SCAN can choose the wrong magnetic order, or give one to a crystal that really has none."], "caution": "The crystal's structure or ground state is in some doubt; see the notes after the results.", "values": {"band_gap_eV": 1.92, "gap_type": "indirect", "valence_top_at": "zone-boundary point k = (1, 0, 0)", "conduction_bottom_at": "Γ", "least_direct_gap_eV": 2.02, "least_direct_gap_at": "zone-boundary point k = (1, 0, 0)", "band_gap_with_spin_orbit_eV": null}, "structure": {"cell": {"a": 9.704, "b": 4.153, "c": 7.167, "beta": 98.71}, "sites": [["Am", "4i", 0.3203, 0, 0.2312], ["C", "2a", 0, 0, 0], ["N", "4i", 0.1153, 0, 0.9479], ["Cl", "4i", 0.3725, 0, 0.6512]], "relaxed_in": "r²SCAN", "starting_structure": "a guess, made by putting other elements into another crystal's structure, with its cell estimated from like compounds, by learned potentials and a fit to DFT's volumes"}, "ground_state": {"method": "r²SCAN", "program": "our DFT code", "energy_above_hull_meV_per_atom": 0, "band_gap_eV": 0.82, "band_gap_with_spin_orbit_eV": 0.4, "magnetic_order": "ferromagnetic", "kind_of_order_is_decided_in_this_method": false}, "notes_on_the_results": {"notes": ["Both edges belong to the majority spin.", "The remaining notes are on the crystal's structure and ground state.", "The magnetic order is undecided, since the lowest states are too close to rank with confidence.", "The gap depends on the order: in r²SCAN and on the same k-points, another state, with opposed spins and no net moment, has a gap that is 0.16 eV wider."]}, "run_times": {"this_property": ["Our DFT code, HSE06 single point with band energies (7 atoms, 50 k-points, bands at 6 k-points, spin-polarised): 91 s on 16 vCPUs (Intel Xeon).", "Our DFT code, PBEsol+U single point (7 atoms, 24 k-points, spin-polarised): 13 s on 4 vCPUs (Intel Xeon).", "Our DFT code, HSE06 single point (7 atoms, 50 k-points, spin-polarised): 65 s on 16 vCPUs (Intel Xeon).", "Together these used 42 vCPU-minutes."]}}